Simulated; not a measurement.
{"material": "La on CdTe(001)", "family": "semiconductors under one contact", "design": {"semiconductor": "CdTe", "face": "(001)", "contact": "La"}, "name": "La on CdTe(001)", "semiconductor": "CdTe", "semiconductor_face": "(001)", "contact": "La", "contact_structure": "fcc", "contact_space_group": "Fm-3m", "spin": "none, so any magnetic order is left out", "terminating_element": null, "segregated_element": null, "method": "Periodic cells of alternating semiconductor and contact, each with two interfaces and its own orientation of the contact, which takes the strain. The learned potential PET-MAD chose each cell's endings and arrangement. Our DFT code then relaxed all but the semiconductor's middle in r²SCAN (PAW, 480 eV). A barrier joins r²SCAN's Fermi level to the bulk's HSE06 band edges through the electrostatic potential in that middle, with spin–orbit coupling in the valence edge. It and the interface energy are means of the cell's two interfaces. The interface energy is against the bulk semiconductor and the strained contact, whose strain energy is the learned potential's, at the chemical potentials given, which are in the middle of any range that is left free, and against the pure element for any added atoms. That with no reservoir has each cell at the potentials that favour it least, of those that the two crystals allow. A relaxation has settled once its forces are under 0.12 eV/Å and the next step promises under 0.03 eV, or once they are under 0.35 eV/Å and two steps have gained under 0.03 eV.", "check_against_measurements": {"summary": "The calculated electron barriers were compared with 84 published values, for cleanly laid metals and a few silicides on 16 semiconductors, and their difference between two semiconductors under one contact was 0.42 eV off (root mean square), or 0.38 eV without two partly finished cases. Diamond, SiC, GaN and ZnO were then set aside, as their barriers had been 0.6 to 1.2 eV off in separate checks of changing the contact, and on the other eleven it was 0.30 eV off, against 0.58 eV for predicting none, with barriers that were 0.16 eV too low on average, and nearly 0.4 eV on ZnS, ZnTe and CdTe. The difference between two contacts on one III–V crystal was worse than predicting none, and so was that between two nitrides or other such compounds on Si or Ge. On Ge, counting a later comparison, six of the seven contacts that were calculated under 0.35 eV measure 0.49 to 0.60. The ordered alloys, InAs, GaSb, AlSb, AlP, BP, BAs, BeTe, CdSe, the polar faces of CdS, compound contacts on any of these but Si and Ge, hole barriers, interface energies and the effect of changing the face are unchecked.", "properties": {"electron barrier": {"bar": "missed, with an error in a change of 0.42 eV, against a bar of 0.40 and 1.50 for predicting no change, once two partly finished cases are counted", "least_change_taken_as_resolved": "0.45 eV"}}, "failed": {"a barrier's change between two contacts on one III–V crystal": "an error in a change of 0.22 eV, against a bar of 0.40 and 0.17 for predicting no change", "a barrier's change between two nitrides or other such compounds on Si or Ge": "an error in a change of 0.36 eV, against a bar of 0.40 and 0.26 for predicting no change"}}, "notes": ["every interface is clean and at 0 K; the search lets the outer 3 to 4 Å of each crystal mix, which for a reactive metal can take up most or all of the contact, as that may be only 11 Å thick", "the search is short and can miss the lowest arrangement, and the barriers have no image lowering or band bending", "the k-mesh is shifted to leave out the zone's centre, so states at a band's very edge aren't sampled; a negative barrier means that the Fermi level lies in the band, and its size is rough", "VASP supplied the band edges' small steps from the k-mesh to the true extrema, and the spin–orbit shift"], "caution": "Some of these results are doubtful; see the notes after them.", "electron_barrier_eV": -0.21, "hole_barrier_eV": 1.46, "hse06_band_gap_eV": 1.24, "interface_energy_J_per_m2": -2.86, "interface_energy_with_no_reservoir_J_per_m2": -2.49, "values_are": "means over the cells", "cells_without_a_result": 0, "barrier_standard_error_eV": 0.26, "barrier_standard_error_is": "from the difference between a cell's two interfaces", "chemical_potentials_against_the_elements_eV": {"Cd": -0.57, "Te": -0.57, "La": 0.0}, "cells": [{"contact_face": "(111)", "contact_strains_percent": [5.3, 1.4], "area_angstrom2": 64.6, "formula": "Cd21La27Te26", "electron_barrier_eV": -0.15, "hole_barrier_eV": 1.4, "interface_energy_J_per_m2": -3.11, "rough_electron_barriers_at_the_semiconductors_upper_and_lower_faces_from_the_field_in_its_middle_eV": [0.35, -0.66], "k_mesh": [4, 4, 1], "largest_force_eV_per_angstrom": 0.119, "relaxation_settled": true, "thickest_mixed_layer_angstrom": 5.8, "contact_atoms": 27, "contact_atoms_over_3.6_angstrom_from_the_semiconductors": 5, "structure_from_the_learned_potential": {"lattice_angstrom": [[4.639, 4.639, 0.0], [-9.278, 4.639, 0.0], [-3.55, 2.869, 40.154]], "species": ["La", "La", "La", "La", "La", "Te", "Te", "Te", "La", "La", "La", "Cd", "Te", "Cd", "Cd", "La", "La", "La", "Te", "Te", "Te", "Cd", "Cd", "Cd", "Te", "Te", "Te", "Cd", "Cd", "Cd", "Te", "Te", "Te", "Cd", "Cd", "Cd", "Te", "Te", "Te", "Cd", "Cd", "Cd", "Te", "Te", "Te", "Cd", "Cd", "Cd", "Cd", "Te", "Te", "Cd", "Cd", "La", "Te", "Te", "La", "La", "La", "La", "La", "Te", "Te", "Te", "La", "La", "La", "La", "La", "La", "La", "La", "La", "La"], "cartesian_positions_angstrom": [[-1.381, 5.766, -17.727], [1.73, 2.773, -16.931], [-4.978, 4.889, -17.148], [-4.285, 8.866, -17.154], [-2.247, 2.266, -17.07], [-4.825, 2.493, -14.901], [-5.0, 6.967, -14.577], [-0.319, 2.136, -14.32], [1.893, 4.618, -13.924], [-2.441, 4.747, -13.756], [-7.123, 4.724, -13.55], [-4.096, 3.042, -11.621], [-2.459, 7.012, -11.476], [2.346, 2.577, -11.204], [0.276, 4.696, -11.195], [-1.071, 1.609, -11.089], [-2.394, 4.878, -9.1], [-6.982, 4.412, -9.069], [-5.096, 7.024, -8.76], [-4.313, 2.278, -8.573], [0.007, 2.402, -8.207], [-2.291, 2.257, -6.491], [-2.383, 6.955, -6.626], [2.396, 2.379, -6.511], [-2.32, 4.639, -4.92], [-6.959, 4.639, -4.92], [2.32, 4.639, -4.92], [0.0, 0.0, -3.28], [0.0, 4.639, -3.28], [-4.639, 4.639, -3.28], [0.0, 2.32, -1.64], [0.0, 6.959, -1.64], [-4.639, 6.959, -1.64], [-2.32, 6.959, 0.0], [2.32, 2.32, 0.0], [-2.32, 2.32, 0.0], [-6.959, 4.639, 1.64], [2.32, 4.639, 1.64], [-2.32, 4.639, 1.64], [0.0, 4.639, 3.28], [-4.639, 4.639, 3.28], [0.0, 0.0, 3.28], [0.0, 6.959, 4.92], [-4.639, 6.959, 4.92], [0.0, 2.32, 4.92], [2.253, 2.631, 6.65], [-2.299, 1.884, 6.529], [-2.318, 7.133, 6.529], [3.654, 4.496, 8.168], [-7.428, 4.82, 8.168], [-1.489, 5.32, 8.588], [-3.304, 3.001, 8.8], [-0.896, 7.518, 10.685], [1.192, 4.913, 10.589], [-5.653, 7.356, 10.987], [-1.028, 2.55, 11.075], [-7.974, 5.048, 11.296], [-3.244, 5.142, 11.293], [-1.068, 7.312, 13.877], [-5.548, 7.443, 14.164], [-1.023, 2.686, 14.163], [1.282, 5.016, 14.074], [-3.371, 4.934, 14.557], [-7.893, 5.135, 14.643], [-5.609, 4.967, 17.173], [1.128, 3.186, 17.057], [-3.135, 2.314, 16.962], [-1.839, 5.764, 17.443], [-4.769, 8.778, 17.726], [-0.932, 1.741, 19.918], [-6.534, 6.905, 20.038], [-3.656, 4.345, 20.1], [0.321, 5.165, 20.123], [-2.537, 7.934, 20.247]]}, "structure_relaxed_in_r2scan": {"lattice_angstrom": [[4.639, 4.639, 0.0], [-9.278, 4.639, 0.0], [-3.411, 2.988, 40.34]], "species": ["La", "La", "La", "La", "La", "Te", "Te", "Te", "La", "La", "La", "Cd", "Te", "Cd", "Cd", "La", "La", "La", "Te", "Te", "Te", "Cd", "Cd", "Cd", "Te", "Te", "Te", "Cd", "Cd", "Cd", "Te", "Te", "Te", "Cd", "Cd", "Cd", "Te", "Te", "Te", "Cd", "Cd", "Cd", "Te", "Te", "Te", "Cd", "Cd", "Cd", "Cd", "Te", "Te", "Cd", "Cd", "La", "Te", "Te", "La", "La", "La", "La", "La", "Te", "Te", "Te", "La", "La", "La", "La", "La", "La", "La", "La", "La", "La"], "cartesian_positions_angstrom": [[-1.399, 5.766, -17.685], [1.641, 2.808, -16.915], [-4.98, 4.961, -17.151], [-4.349, 8.871, -17.071], [-2.27, 2.332, -17.079], [-4.896, 2.546, -14.885], [-5.106, 7.009, -14.498], [-0.404, 2.078, -14.314], [1.717, 4.646, -13.99], [-2.485, 4.79, -13.717], [-7.152, 4.672, -13.543], [-4.2, 3.115, -11.639], [-2.523, 6.994, -11.433], [2.247, 2.555, -11.239], [0.185, 4.737, -11.26], [-1.136, 1.599, -11.054], [-2.423, 4.865, -9.09], [-6.969, 4.435, -9.098], [-5.124, 7.054, -8.801], [-4.229, 2.207, -8.657], [0.022, 2.39, -8.204], [-2.274, 2.257, -6.506], [-2.367, 6.96, -6.661], [2.429, 2.386, -6.534], [-2.32, 4.639, -4.92], [-6.959, 4.639, -4.92], [2.32, 4.639, -4.92], [0.0, 0.0, -3.28], [0.0, 4.639, -3.28], [-4.639, 4.639, -3.28], [0.0, 2.32, -1.64], [0.0, 6.959, -1.64], [-4.639, 6.959, -1.64], [-2.32, 6.959, 0.0], [2.32, 2.32, 0.0], [-2.32, 2.32, 0.0], [-6.959, 4.639, 1.64], [2.32, 4.639, 1.64], [-2.32, 4.639, 1.64], [0.0, 4.639, 3.28], [-4.639, 4.639, 3.28], [0.0, 0.0, 3.28], [0.0, 6.959, 4.92], [-4.639, 6.959, 4.92], [0.0, 2.32, 4.92], [2.248, 2.669, 6.669], [-2.3, 2.047, 6.641], [-2.332, 7.199, 6.544], [3.569, 4.562, 8.166], [-7.461, 4.865, 8.23], [-1.498, 5.455, 8.65], [-3.42, 3.177, 8.85], [-1.006, 7.681, 10.686], [1.084, 5.108, 10.755], [-5.798, 7.533, 10.985], [-1.115, 2.714, 11.107], [-8.085, 5.188, 11.345], [-3.349, 5.313, 11.381], [-1.244, 7.412, 13.971], [-5.598, 7.612, 14.194], [-1.169, 2.786, 14.219], [1.142, 5.142, 14.17], [-3.514, 5.032, 14.623], [-7.958, 5.316, 14.691], [-5.632, 5.184, 17.233], [1.083, 3.398, 17.136], [-3.117, 2.497, 17.111], [-1.799, 5.845, 17.384], [-4.694, 8.914, 17.747], [-1.079, 1.923, 20.178], [-6.703, 6.809, 20.144], [-3.634, 4.401, 20.216], [0.283, 5.316, 20.323], [-2.446, 7.857, 20.322]]}}, {"contact_face": "(100)", "contact_strains_percent": [-1.9, -1.9], "area_angstrom2": 107.6, "formula": "Cd35La47Te44", "electron_barrier_eV": -0.27, "hole_barrier_eV": 1.51, "interface_energy_J_per_m2": -2.61, "rough_electron_barriers_at_the_semiconductors_upper_and_lower_faces_from_the_field_in_its_middle_eV": [-0.34, -0.2], "k_mesh": [4, 4, 1], "largest_force_eV_per_angstrom": 0.082, "relaxation_settled": true, "thickest_mixed_layer_angstrom": 6.4, "contact_atoms": 47, "contact_atoms_over_3.6_angstrom_from_the_semiconductors": 15, "structure_from_the_learned_potential": {"lattice_angstrom": [[4.639, 9.278, 0.0], [-9.278, 4.639, 0.0], [1.87, 1.22, 41.18]], "species": ["La", "La", "La", "La", "La", "La", "La", "La", "Cd", "Te", "Te", "Te", "Te", "La", "La", "La", "La", "Cd", "Cd", "Te", "Te", "La", "Te", "La", "La", "Cd", "Cd", "La", "Te", "Te", "Te", "Te", "Te", "Cd", "Cd", "Cd", "Cd", "Cd", "Te", "Te", "Te", "Te", "Te", "Cd", "Cd", "Cd", "Cd", "Cd", "Te", "Te", "Te", "Te", "Te", "Cd", "Cd", "Cd", "Cd", "Cd", "Te", "Te", "Te", "Te", "Te", "Cd", "Cd", "Cd", "Cd", "Cd", "Te", "Te", "Te", "Te", "Te", "Cd", "Cd", "Cd", "Cd", "Cd", "Te", "Te", "Te", "Te", "Te", "La", "Cd", "Cd", "Cd", "La", "La", "Te", "Cd", "Te", "Te", "La", "Te", "La", "La", "La", "Te", "Cd", "Te", "Te", "La", "La", "La", "La", "La", "La", "La", "La", "La", "La", "La", "La", "La", "La", "La", "La", "La", "La", "La", "La", "La", "La", "La", "La"], "cartesian_positions_angstrom": [[0.557, 5.076, -17.162], [-2.056, 11.288, -17.114], [4.04, 8.774, -17.534], [-6.687, 5.841, -17.497], [-2.894, 3.042, -17.178], [-5.048, 9.355, -17.2], [-2.744, 6.895, -17.322], [2.153, 9.168, -14.416], [-0.158, 2.17, -15.67], [-4.687, 2.239, -14.51], [-0.315, 6.918, -14.548], [4.561, 6.912, -14.886], [-4.909, 6.9, -14.79], [-7.38, 8.981, -14.169], [-7.052, 4.431, -13.903], [-2.629, 9.317, -13.703], [-2.644, 4.707, -13.532], [0.018, 1.816, -12.818], [1.222, 10.155, -11.453], [-2.569, 11.656, -11.433], [-2.99, 7.234, -11.397], [0.126, 6.687, -11.281], [-6.286, 10.026, -11.306], [-6.307, 6.965, -10.663], [4.107, 8.523, -10.492], [-4.474, 3.863, -10.955], [-1.261, 3.463, -10.897], [-2.465, 9.422, -9.084], [0.12, 1.951, -8.637], [-0.075, 7.164, -8.205], [0.041, 11.499, -8.378], [-4.644, 7.064, -8.038], [-4.549, 11.521, -7.904], [2.244, 6.958, -6.497], [-2.284, 2.272, -6.67], [-2.284, 6.893, -6.437], [-2.061, 11.69, -6.458], [-7.067, 6.963, -6.555], [2.32, 9.278, -4.92], [-2.32, 4.639, -4.92], [-2.32, 9.278, -4.92], [-6.959, 4.639, -4.92], [-6.959, 9.278, -4.92], [-4.639, 9.278, -3.28], [0.0, 0.0, -3.28], [0.0, 4.639, -3.28], [0.0, 9.278, -3.28], [-4.639, 4.639, -3.28], [-4.639, 11.598, -1.64], [0.0, 2.32, -1.64], [0.0, 6.959, -1.64], [0.0, 11.598, -1.64], [-4.639, 6.959, -1.64], [-2.32, 6.959, 0.0], [-2.32, 11.598, 0.0], [-6.959, 6.959, 0.0], [2.32, 6.959, 0.0], [-2.32, 2.32, 0.0], [-2.32, 9.278, 1.64], [-6.959, 4.639, 1.64], [-6.959, 9.278, 1.64], [2.32, 9.278, 1.64], [-2.32, 4.639, 1.64], [0.0, 4.639, 3.28], [0.0, 9.278, 3.28], [-4.639, 4.639, 3.28], [-4.639, 9.278, 3.28], [0.0, 0.0, 3.28], [0.0, 6.959, 4.92], [0.0, 11.598, 4.92], [-4.639, 6.959, 4.92], [-4.639, 11.598, 4.92], [0.0, 2.32, 4.92], [-6.964, 6.634, 6.551], [2.254, 7.114, 6.478], [-2.296, 2.333, 6.519], [-2.326, 6.986, 6.55], [-2.273, 11.591, 6.497], [-6.641, 9.245, 7.773], [2.289, 9.43, 8.316], [-2.471, 9.313, 8.294], [-7.251, 4.413, 8.4], [-2.199, 4.611, 8.421], [-5.125, 11.483, 9.453], [0.664, 3.735, 9.608], [-4.882, 4.083, 10.373], [-0.211, 10.186, 10.083], [-2.006, 7.082, 10.597], [-2.035, 2.278, 10.924], [1.138, 6.722, 10.75], [-7.121, 6.125, 10.997], [-4.589, 9.115, 11.745], [4.315, 8.81, 12.199], [1.67, 4.283, 12.75], [-1.41, 4.597, 12.958], [-4.358, 5.877, 13.261], [1.365, 8.585, 13.343], [-2.245, 11.415, 12.489], [-4.136, 2.381, 13.835], [-7.534, 5.764, 13.86], [-1.7, 8.277, 13.659], [2.162, 6.14, 15.346], [-1.477, 2.395, 15.502], [-5.666, 4.165, 16.244], [-0.987, 6.074, 15.908], [-7.477, 7.538, 16.552], [4.751, 8.186, 15.57], [-4.229, 9.311, 15.2], [-0.782, 10.021, 16.38], [-3.998, 6.888, 17.26], [-0.264, 0.901, 19.076], [-3.122, 11.573, 18.513], [-3.614, 3.177, 18.617], [1.669, 8.472, 17.819], [3.251, 5.27, 18.438], [-5.921, 6.331, 19.725], [-1.85, 7.892, 19.18], [-0.512, 4.356, 18.967], [3.736, 7.667, 21.058], [-3.879, 9.133, 21.372], [-0.144, 10.359, 20.666], [0.577, 6.745, 21.123], [1.497, 3.568, 21.479], [-6.626, 3.789, 21.252], [-2.867, 4.968, 21.343], [-2.058, 1.409, 22.243]]}, "structure_relaxed_in_r2scan": {"lattice_angstrom": [[4.639, 9.278, 0.0], [-9.278, 4.639, 0.0], [1.889, 1.318, 41.553]], "species": ["La", "La", "La", "La", "La", "La", "La", "La", "Cd", "Te", "Te", "Te", "Te", "La", "La", "La", "La", "Cd", "Cd", "Te", "Te", "La", "Te", "La", "La", "Cd", "Cd", "La", "Te", "Te", "Te", "Te", "Te", "Cd", "Cd", "Cd", "Cd", "Cd", "Te", "Te", "Te", "Te", "Te", "Cd", "Cd", "Cd", "Cd", "Cd", "Te", "Te", "Te", "Te", "Te", "Cd", "Cd", "Cd", "Cd", "Cd", "Te", "Te", "Te", "Te", "Te", "Cd", "Cd", "Cd", "Cd", "Cd", "Te", "Te", "Te", "Te", "Te", "Cd", "Cd", "Cd", "Cd", "Cd", "Te", "Te", "Te", "Te", "Te", "La", "Cd", "Cd", "Cd", "La", "La", "Te", "Cd", "Te", "Te", "La", "Te", "La", "La", "La", "Te", "Cd", "Te", "Te", "La", "La", "La", "La", "La", "La", "La", "La", "La", "La", "La", "La", "La", "La", "La", "La", "La", "La", "La", "La", "La", "La", "La", "La"], "cartesian_positions_angstrom": [[0.567, 4.836, -17.087], [-2.027, 11.314, -17.224], [4.108, 8.792, -17.631], [-6.641, 5.887, -17.546], [-2.804, 2.898, -17.191], [-5.03, 9.39, -17.285], [-2.629, 6.746, -17.388], [2.234, 9.078, -14.229], [-0.074, 2.024, -15.577], [-4.636, 2.201, -14.552], [-0.3, 6.857, -14.601], [4.619, 6.87, -14.922], [-4.802, 6.926, -14.885], [-7.293, 9.058, -14.243], [-6.988, 4.416, -13.907], [-2.511, 9.31, -13.788], [-2.624, 4.66, -13.575], [0.16, 1.814, -12.754], [1.098, 10.159, -11.346], [-2.539, 11.595, -11.476], [-3.038, 7.256, -11.452], [0.062, 6.562, -11.296], [-6.258, 10.161, -11.32], [-6.363, 7.078, -10.743], [4.147, 8.578, -10.521], [-4.471, 3.982, -10.94], [-1.384, 3.379, -10.941], [-2.439, 9.415, -9.175], [0.066, 2.029, -8.578], [-0.077, 7.188, -8.209], [0.021, 11.558, -8.367], [-4.66, 7.033, -8.094], [-4.558, 11.492, -7.931], [2.244, 6.959, -6.536], [-2.289, 2.276, -6.705], [-2.317, 6.895, -6.488], [-2.1, 11.684, -6.489], [-7.057, 6.97, -6.6], [2.32, 9.278, -4.92], [-2.32, 4.639, -4.92], [-2.32, 9.278, -4.92], [-6.959, 4.639, -4.92], [-6.959, 9.278, -4.92], [-4.639, 9.278, -3.28], [0.0, 0.0, -3.28], [0.0, 4.639, -3.28], [0.0, 9.278, -3.28], [-4.639, 4.639, -3.28], [-4.639, 11.598, -1.64], [0.0, 2.32, -1.64], [0.0, 6.959, -1.64], [0.0, 11.598, -1.64], [-4.639, 6.959, -1.64], [-2.32, 6.959, 0.0], [-2.32, 11.598, 0.0], [-6.959, 6.959, 0.0], [2.32, 6.959, 0.0], [-2.32, 2.32, 0.0], [-2.32, 9.278, 1.64], [-6.959, 4.639, 1.64], [-6.959, 9.278, 1.64], [2.32, 9.278, 1.64], [-2.32, 4.639, 1.64], [0.0, 4.639, 3.28], [0.0, 9.278, 3.28], [-4.639, 4.639, 3.28], [-4.639, 9.278, 3.28], [0.0, 0.0, 3.28], [0.0, 6.959, 4.92], [0.0, 11.598, 4.92], [-4.639, 6.959, 4.92], [-4.639, 11.598, 4.92], [0.0, 2.32, 4.92], [-6.97, 6.663, 6.551], [2.245, 7.06, 6.514], [-2.294, 2.338, 6.567], [-2.33, 6.99, 6.598], [-2.28, 11.612, 6.524], [-6.595, 9.213, 7.818], [2.244, 9.397, 8.297], [-2.447, 9.34, 8.288], [-7.252, 4.458, 8.361], [-2.173, 4.625, 8.411], [-5.127, 11.507, 9.476], [0.691, 3.692, 9.667], [-4.829, 4.066, 10.285], [-0.226, 10.169, 10.125], [-2.0, 7.107, 10.627], [-2.052, 2.241, 10.961], [1.146, 6.661, 10.73], [-6.897, 6.137, 11.035], [-4.582, 9.126, 11.734], [4.366, 8.828, 12.146], [1.681, 4.272, 12.818], [-1.386, 4.575, 12.996], [-4.282, 5.828, 13.259], [1.348, 8.526, 13.299], [-2.286, 11.414, 12.524], [-4.122, 2.354, 13.821], [-7.485, 5.731, 13.884], [-1.731, 8.223, 13.676], [2.191, 6.137, 15.417], [-1.515, 2.412, 15.598], [-5.662, 4.119, 16.228], [-0.901, 6.093, 15.953], [-7.513, 7.511, 16.602], [4.736, 8.238, 15.571], [-4.259, 9.325, 15.218], [-0.77, 9.961, 16.38], [-3.856, 6.768, 17.108], [-0.211, 0.917, 19.387], [-3.065, 11.64, 18.597], [-3.707, 3.118, 18.715], [1.686, 8.372, 18.03], [3.276, 5.265, 18.518], [-5.652, 6.408, 19.81], [-1.929, 8.03, 19.203], [-0.686, 4.552, 18.936], [3.718, 7.462, 21.393], [-3.764, 9.203, 21.654], [-0.205, 10.482, 21.033], [0.526, 6.851, 21.183], [1.458, 3.652, 21.604], [-6.678, 3.935, 21.371], [-2.794, 4.976, 21.696], [-2.096, 1.231, 22.742]]}}], "notes_on_the_results": {"notes": ["in cells 1 and 2 the two interfaces together are rich in the semiconductor's anions, as the search could choose among a face's endings and add atoms; a real contact with fewer to draw on could have another barrier", "at electron barriers under 0.12 eV the Fermi level is inside r²SCAN's own conduction band, whose electrons may hold the barrier up", "in all of its cells the two crystals have mixed, so the interface isn't abrupt: the barrier there is that of the mixed layer found, and not of the contact's own crystal and face, and the interface energy includes the heat of that reaction, as far as this thin cell and short search let it go", "the search could add or remove atoms at the chemical potentials given, as if from a reservoir, and the interface energy includes what that gained; had the two crystals been their only source, with pure elements left over, the same cells would give −2.49 J/m², or less if those elements reacted in turn", "the calculated gap is 0.2 to 0.4 eV narrower than the measured one"]}, "run_times": ["structure search with the learned potential PET-MAD, 3 runs (74 to 126 atoms): 602 to 857 s each on 16 vCPUs (AMD EPYC).", "r²SCAN relaxation in our DFT code, 2 runs (74 to 126 atoms): 425 to 689 s each on 16 vCPUs (AMD EPYC).", "r²SCAN single point in our DFT code (74 atoms): 396 s on 16 vCPUs (AMD EPYC).", "r²SCAN single point in our DFT code (126 atoms): 392 s on 60 vCPUs (AMD EPYC)."]}